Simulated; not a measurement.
{"formula": "TiNb5Pt2", "space_group": "P-4m2", "property": "Bader charges", "method": {"name": "r²SCAN, with Bader's analysis of the density", "program": "our DFT code", "known_error": "In our tests on over 100 crystals, our DFT code's and VASP's mean charges of an element differed by 0.01 e in the median, and by about 0.3 e at most, in perchlorates, where our DFT code's match a calculation with all the electrons."}, "notes": ["Sites are numbered by element in the order of the structure's list, and are given only where an element's atoms differ by 0.05 e or more.", "A Bader charge is not an oxidation state: in a salt it's usually smaller, and in an alloy it also counts how the atoms share the space.", "Our own script averages the atoms' charges, and gives any maximum of the density on a bond between two like atoms of a non-metal or metalloid to those atoms.", "Electrons between the atoms, as in an electride, count as an atom's unless the density has a maximum there.", "The values leave out spin–orbit coupling."], "values": {"mean_charges_e": {"Ti": 1.22, "Nb": 0.64, "Pt": -2.21}, "charges_of_unlike_sites_e": {"Nb1": 0.48, "Nb2": 0.68}, "mean_basin_volumes_Å3": {"Ti": 10.6, "Nb": 15.6, "Pt": 24.0}}, "structure": {"cell": {"a": 5.152, "c": 5.137}, "sites": [["Ti", "1a", 0, 0, 0], ["Nb", "1d", 0, 0, 0.5], ["Nb", "4k", 0.2496, 0.5, 0.2516], ["Pt", "2g", 0, 0.5, 0.7593]], "relaxed_in": "r²SCAN", "starting_structure": "a calculated one from the Open Quantum Materials Database"}, "ground_state": {"method": "r²SCAN", "program": "our DFT code", "energy_above_hull_meV_per_atom": 0, "magnetic_order": "none"}, "run_times": {"this_property": ["Our DFT code, r²SCAN single point with Bader charges (8 atoms, 640 k-points): 34 s on 4 vCPUs (AMD EPYC)."]}}